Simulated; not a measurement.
{"formula": "K2NiCrSe4", "space_group": "Fddd", "property": "magnetic ground state among collinear orders", "method": {"name": "r²SCAN+rVV10", "program": "dft", "known_error": "On metals of V to Ni other than oxides and halides in our tests, it told rightly whether a magnet has a net moment or is an antiferromagnet in 82 of 96, made strong magnets' net moments 14% too large on average, and gave moments to 13 of 22 that have no magnetic order. Its competing phases and elements may have used any of our builds. Put on one zero, their energies agreed within 0.13 meV per atom in nine of ten, but about one magnetic run in fifty ended in another state."}, "notes": ["The moments are spins alone, and a site's is that within a sphere whose radius is about 0.4 of its atom's shortest bond.", "The polarisation is averaged over about 0.1 eV, and is negative since it favours the spin of the negative moments.", "Without a U, r²SCAN+rVV10 can turn an insulating sulfide or selenide with moments into a metal, as r²SCAN did GaV₄S₈ in our tests, though most such metals had no gap in HSE06 either.", "r²SCAN+rVV10 can give a metal moments that are too large, or that the real one lacks, and can choose the wrong order."], "caution": "Some of these results are doubtful; see the notes after them.", "values": {"magnetic_order": "ferrimagnetic", "kind_of_order_is_decided_in_this_method": false, "net_moment_μB_per_formula_unit": 0.0, "site_moments_μB": {"Ni": 1.0, "Cr": -1.75, "Se": 0.14}, "spin_polarisation_at_fermi_level_percent": -100, "whole_band_gap_of_the_insulating_spin_eV": 1.89, "list_of_orders": [{"order": "the ground state's order (spins opposed in all of the Cr–Ni pairs at 2.75 Å, all at 6.45 Å, none of the Ni–Ni pairs at 6.80 Å and all of the Cr–Ni pairs at 6.80 Å)", "energy_meV_per_magnetic_atom": 0}, {"order": "spins opposed in all of the Cr–Ni pairs at 2.75 Å, all at 6.45 Å, half of the Ni–Ni pairs at 6.80 Å and half of the Cr–Ni pairs at 6.80 Å", "energy_meV_per_magnetic_atom": 1.8}, {"order": "spins opposed in all of the Cr–Ni pairs at 2.75 Å, all at 6.45 Å, all of the Ni–Ni pairs at 6.80 Å and none of the Cr–Ni pairs at 6.80 Å", "energy_meV_per_magnetic_atom": 4.2}]}, "structure": {"origin_choice": 2, "cell": {"a": 5.497, "b": 12.892, "c": 23.324}, "sites": [["K", "16g", 0.125, 0.125, 0.4454], ["Ni", "8a", 0.125, 0.125, 0.125], ["Cr", "8b", 0.125, 0.125, 0.625], ["Se", "32h", 0.1188, 0.2731, 0.9315]], "relaxed_in": "r²SCAN+rVV10", "starting_structure": "a calculated one from the Alexandria database"}, "ground_state": {"method": "r²SCAN+rVV10", "program": "dft", "energy_above_hull_meV_per_atom": 99}, "notes_on_the_results": {"notes": ["Another order lies about as low in the rougher runs, and the net moment is small, so the kind of order isn't decided.", "By their coarse meshes of k-points, the list's energies can be several meV off.", "Spins are opposed in all of the Cr–Ni pairs at 2.75 Å.", "This is the lowest state found from 20 collinear starts. The list's distances and energies, per Ni or Cr atom, are from rougher runs with fewer k-points, on the structure relaxed from parallel spins. Some spins of a parallel start turned over by themselves, so there is no relaxed parallel state to compare with. The list leaves out further states, from +37 up.", "It is a half-metal, with its gap in the spin of the positive moments."]}}